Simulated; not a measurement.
{"formula": "CaO2", "space_group": "Cmcm", "property": "elastic stiffness", "method": {"name": "r²SCAN, from the stresses under small strains with the atoms relaxed, at 0 K", "program": "dft", "known_error": "In our tests of r²SCAN on semiconductors and insulators without moments, the bulk modulus was typically 6% from the measured one (167 crystals), and the shear modulus 4%, mostly too high (57)."}, "notes": ["The remaining notes are on the crystal's structure and ground state.", "The gap in r²SCAN is typically 20 to 30% too narrow, by our tests."], "caution": "Some of these results are doubtful; see the notes after them.", "structure": {"cell": {"a": 4.482, "b": 8.211, "c": 4.558}, "sites": [["Ca", "4c", 0, 0.1474, 0.25], ["O", "8g", 0.1673, 0.8715, 0.25]], "relaxed_in": "r²SCAN", "starting_structure": "a guess, made by putting other elements into another crystal's structure, and relaxing or resizing it with learned potentials"}, "values": {"bulk_modulus_GPa": null, "shear_modulus_GPa": null, "young_modulus_GPa": null, "poisson_ratio": null, "elastically_stable": null, "elastic_constants_GPa": null, "density_g_per_cm3": 2.85}, "measured": ["Measured on CaO2 (I4/mmm): density 3.23 g/cm³."], "ground_state": {"method": "r²SCAN", "program": "dft", "energy_above_hull_meV_per_atom": 68, "magnetic_order": "none"}, "notes_on_the_results": {"notes": ["A strain of about 1% moves atoms by up to 0.16 Å, too far for the stresses to be taken as linear in it, so there are no reliable elastic constants. The crystal is very soft along that motion, or unstable. Atoms of the site O move furthest, one of them roughly along [210], under the strain ε₃ = −1%, ε₆ = +1.5% (x along a and y in the plane of a and b).", "A linear fit to the stresses all the same gives, in GPa, C₁₁ = 61.4, C₁₂ = 71.6, C₁₃ = 22.9, C₂₂ = 160, C₂₃ = 61.6, C₃₃ = 215, C₄₄ = 71.6, C₅₅ = 27.3, C₆₆ = −63.0 (atoms relaxed under strains of about 1%, x along a and y in the plane of a and b). By those the crystal would be mechanically unstable, but such a fit can't show that it is. These numbers may be far off, and don't count as results.", "The remaining notes are on the crystal's structure and ground state.", "The crystal lies 68 meV per atom above another structure of this formula, one from OQMD in space group C2/c."]}, "run_times": {"this_property": ["r²SCAN relaxation in a fixed cell for the elastic constants, 6 runs (6 atoms, 240 k-points): from 17 s (4 steps) to 26 s (7 steps) on 4 vCPUs (Intel Xeon), summing to 2.0 min."]}}